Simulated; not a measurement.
{"formula": "ScPd2Au", "space_group": "Pmmn", "property": "Mössbauer parameters", "of": {"nucleus": "197Au"}, "method": {"name": "r²SCAN", "program": "dft", "known_error": "Those of linear gold(I) were 11 to 38% too small, and those of square-planar gold(III) up to 1.9 mm/s off, most of all where the measured one is near zero."}, "notes": ["Spin–orbit coupling is left out, which can move the gradients at and beside Au. In our tests it moved some heavy elements' by next to nothing, and Bi's in Bi₂Se₃ by over half.", "The line was fitted to shifts from −1.47 to +2.45 mm/s, so one outside that range may be further off."], "structure": {"origin_choice": 2, "cell": {"a": 4.628, "b": 5.758, "c": 4.95}, "sites": [["Sc", "2a", 0.25, 0.25, 0.1735], ["Pd", "4e", 0.25, 0.0012, 0.6737], ["Au", "2b", 0.25, 0.75, 0.1826]], "relaxed_in": "r²SCAN", "starting_structure": "a calculated one, made by putting other elements into a structure from the Materials Project or the Crystallography Open Database and relaxing it with the learned potential PET-OMat"}, "values": {"sites": {"Au": {"isomer_shift_mm_per_s": null, "quadrupole_splitting_mm_per_s": 1.55, "Vzz_1e21_V_per_m2": 14.5, "asymmetry": 0.14, "Vzz_axis": "along b (towards a neighbouring Sc)"}}}, "ground_state": {"method": "r²SCAN", "program": "dft", "energy_above_hull_meV_per_atom": 54, "magnetic_order": "none"}, "notes_on_the_results": {"notes": ["The parameters are for atoms at rest. Velocities are for the γ ray of 77.3 keV. The splitting has the sign of eQVzz, for the ground level's tabulated quadrupole moment Q of +547 mb (Stone, IAEA, INDC(NDS)-0833, 2021).", "At Au the isomer shift comes out as +3.71 mm/s.", "By Löwdin's projections in the DFT code, Au's d orbitals hold 9.65 electrons, and dxy + dx²−y² − (dxz + dyz)/2 − dz² is +0.02, with z along the axis of Vzz. These counts move charge from anions to cations, so they compare only between sites with like neighbours, and to about 0.03 electron. A positive imbalance makes Vzz more positive, but uneven p orbitals, which aren't counted, often outweigh it.", "The isomer shift is against a source in Pt, from the density at the nucleus by a straight line that is fitted to the measured shifts of 12 sites. It misses those by nearly a fifth of their range, so the shift isn't given as a value.", "The remaining notes are on the crystal's structure and ground state.", "The crystal lies 54 meV per atom above another structure of this formula, one from OQMD in space group P4/mmm."]}, "run_times": {"this_property": ["r²SCAN single point with electric field gradients (8 atoms, 2,940 k-points): 66 s on 4 vCPUs (Intel Xeon).", "r²SCAN single point with electric field gradients on a coarser k-mesh as a check (8 atoms, 1,440 k-points): 85 s on 4 vCPUs (Intel Xeon).", "r²SCAN single point (8 atoms, 672 k-points): 39 s on 4 vCPUs (AMD EPYC).", "Together these used 13 vCPU-minutes."]}}